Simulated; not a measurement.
{"formula": "Ba2Te2Se5", "space_group": "Imma", "property": "Bader charges", "method": {"name": "r²SCAN+rVV10, with Bader's analysis of the density", "program": "our DFT code", "known_error": "In our tests on over 100 crystals, our DFT code's and VASP's mean charges of an element differed by 0.01 e in the median, and by about 0.3 e at most, in perchlorates, where our DFT code's match a calculation with all the electrons."}, "notes": ["Sites are numbered by element in the order of the structure's list, and are given only where an element's atoms differ by 0.05 e or more.", "A Bader charge is not an oxidation state: in a salt it's usually smaller, and in an alloy it also counts how the atoms share the space.", "Our own script averages the atoms' charges, and gives any maximum of the density on a bond between two like atoms of a non-metal or metalloid to those atoms.", "Electrons between the atoms, as in an electride, count as an atom's unless the density has a maximum there.", "The values leave out spin–orbit coupling."], "values": {"mean_charges_e": {"Ba": 1.52, "Te": 0.55, "Se": -0.82}, "charges_of_unlike_sites_e": {"Te1": 0.65, "Te2": 0.44, "Se1": -0.67, "Se2": -0.87, "Se3": -0.86}, "mean_basin_volumes_Å3": {"Ba": 30.2, "Te": 28.1, "Se": 36.1}}, "structure": {"cell": {"a": 7.298, "b": 22.176, "c": 7.787}, "sites": [["Ba", "8h", 0, 0.0995, 0.4623], ["Te", "4a", 0, 0, 0], ["Te", "4e", 0, 0.25, 0.0997], ["Se", "4e", 0, 0.25, 0.4166], ["Se", "8g", 0.25, 0.5123, 0.25], ["Se", "8h", 0, 0.1266, 0.0362]], "relaxed_in": "r²SCAN+rVV10", "starting_structure": "a calculated one from the Alexandria database"}, "ground_state": {"method": "r²SCAN+rVV10", "program": "our DFT code", "energy_above_hull_meV_per_atom": 130, "magnetic_order": "none"}, "notes_on_the_results": {"notes": ["The basins leave out 6% of the cell, where the density is under 0.001 electrons per bohr³.", "The remaining notes are on the crystal's structure and ground state.", "The crystal's relaxation began in space group Ima2 with 18 atoms in the primitive cell, and ended within 0.03 Å of the higher symmetry of space group Imma."]}, "run_times": {"this_property": ["Our DFT code, r²SCAN+rVV10 single point with Bader charges (18 atoms, 147 k-points): 39 s on 16 vCPUs (AMD EPYC)."]}}